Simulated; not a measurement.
{"formula": "CeHfV2O6", "space_group": "P1", "property": "magnetic ground state among collinear orders", "method": {"name": "r²SCAN+U (U = 1 eV on Ce and 1 eV on V)", "program": "dft", "known_error": "On oxides and halides with a U in our tests, it told rightly whether a magnet has a net moment or is an antiferromagnet in 158 of 184, missed measured ordered moments by 0.3 μB on average, and gave an order to 10 of 11 that really have none."}, "notes": ["The moments are spins alone, and a site's is that within a sphere whose radius is about 0.4 of its atom's shortest bond.", "A label such as V2 counts that element's sites, in the structure's order.", "The values with spin–orbit coupling rest on a further run, with no atom moved and the spins started along c. All the others leave it out. A small change in Ce's spin doesn't show that the coupling matters little.", "In our tests on oxides, the gap in r²SCAN with a U missed measured ones by 0.5 eV on average, and was about as often too wide as too narrow."], "caution": "Some of these results are doubtful; see the notes after them.", "values": {"magnetic_order": "antiferromagnetic", "kind_of_order_is_decided_in_this_method": false, "net_moment_μB_per_formula_unit": 0.0, "site_moments_μB": {"Ce": [0.9, -0.9], "V2": [2.16, -2.16], "V1": [1.51, -1.51]}, "with_spin_orbit": {"sizes_of_spin_moments_μB": {"Ce": 0.89, "V": {"from": 1.51, "to": 2.16}}}, "without_it_on_the_same_k_points": {"sizes_of_spin_moments_μB": {"Ce": 0.9, "V": {"from": 1.51, "to": 2.16}}}, "list_of_orders": [{"order": "spins opposed in none of the V–V pairs at 3.92 Å, all at 3.97 Å and none of the Ce–V pairs at 3.08 Å", "energy_meV_per_magnetic_atom": -0.8}, {"order": "parallel spins (0.6 μB on Ce)", "energy_meV_per_magnetic_atom": 0}, {"order": "spins opposed in 1/3 of the V–V pairs at 3.92 Å, 2/3 at 3.97 Å and none of the Ce–V pairs at 3.08 Å (0.7 μB on Ce)", "energy_meV_per_magnetic_atom": 2.9}, {"order": "the ground state's order (spins opposed in none of the V–V pairs at 3.92 Å, all at 3.97 Å and all of the Ce–V pairs at 3.08 Å)", "energy_meV_per_magnetic_atom": 17.1}, {"order": "Ce opposed to V (spins opposed in none of the V–V pairs at 3.92 Å, none at 3.97 Å and all of the Ce–V pairs at 3.08 Å) (0.7 μB on Ce)", "energy_meV_per_magnetic_atom": 33}]}, "structure": {"cell": {"a": 5.381, "b": 5.413, "c": 5.704, "alpha": 117.52, "beta": 90.31, "gamma": 119.4}, "sites": [["Ce", "1a", 0, 0, 0], ["Hf", "1a", 0.5184, 0.0357, 0.554], ["V", "1a", 0.2159, 0.4394, 0.6544], ["V", "1a", 0.7241, 0.4487, 0.1714], ["O", "1a", 0.1277, 0.57, 0.3973], ["O", "1a", 0.3736, 0.3133, 0.8627], ["O", "1a", 0.4429, 0.2754, 0.3953], ["O", "1a", 0.5574, 0.9383, 0.8691], ["O", "1a", 0.8238, 0.9478, 0.3924], ["O", "1a", 0.9387, 0.4898, 0.8615]], "relaxed_in": "r²SCAN+U (U = 1 eV on Ce and 1 eV on V)", "starting_structure": "a calculated one from the Alexandria database"}, "ground_state": {"method": "r²SCAN+U", "program": "dft", "energy_above_hull_meV_per_atom": 73}, "notes_on_the_results": {"notes": ["By their coarse meshes of k-points, the list's energies can be several meV off.", "The crystal's relaxation began in space group R3 with 10 atoms in the primitive cell, and didn't keep that symmetry.", "V spins are parallel out to 3.89 Å, and opposed in 2/3 of the V1–V2 pairs at 3.97 Å and in all at 4.05 Å. Ce spins are parallel out to 5.45 Å, and opposed in all of the Ce–Ce pairs at 5.70 Å and in all at 5.77 Å. The pairs of V spins that O bridges at over 140° are V–O–V at 3.98 Å (149 to 151°) and 4.05 Å (150°), all opposed.", "This is the lowest state found from 18 collinear starts. The list's distances and energies, per Ce or V atom, are from rougher runs with fewer k-points, on the structure relaxed from parallel spins. The order that is lowest in the list has no final run to set against this one, so the pattern of the opposed spins is in doubt. The list leaves out further states, from +5.7 up. In the list, the states at 0, +17.1 and +33 are metals.", "The electrons with a U may settle in several states, and this is the lowest that a search found in this cell. The orbitals with a U have less symmetry than the starting structure, and the atoms were free to follow. An order of f orbitals can distort a crystal far more here than it really does. The moment on Ce is the spin alone, without the orbital moment, which opposes the spin and is usually larger. A second search, in the final magnetic order, lowered the energy by 27 meV per atom, so the magnetic orders were ranked with other orbitals, and the ranking is in doubt."]}}